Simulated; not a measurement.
{"formula": "Sr2InTaO6", "space_group": "C2/m", "property": "point defect", "of": {"defect": "Mg on In's site"}, "method": {"name": "HSE06 supercell at one k-point, with the atoms held where r²SCAN left them after a search in PBEsol, and corrected for its size", "program": "VASP 6.6.1, with our DFT code for the band gap and the permittivities, and pydefect 0.10.1 for the correction", "known_error": "Only two deep acceptors' levels were checked, which were 0.06 and 0.13 eV deeper than measured; it binds localised holes less deeply than our study in r²SCAN, by up to 2 eV in the widest gaps."}, "notes": ["Charges from +3 to −1 were calculated, in a supercell of 60 atoms whose images lie 9.9 Å apart. There, at one mean-value k-point, away from Γ, VASP relaxed 20 defect structures with PBEsol, and then, with r²SCAN, the best at each charge that the defect held. A relaxation stops, often at its first step in the second functional, once it is predicted to gain under 4 meV more in the first or 8 meV in the second, and that gain is counted. One that runs out of steps may have up to 50 meV left. The size correction (after Kumagai and Oba) uses a static permittivity of 18 to 32 by axis.", "This Mg has no valence electron left to give once the defect's charge is −1, so at +1 the further holes are on the host's atoms. Only the nearest neighbours are listed, so longer bonds may be left out.", "In such a compound of Ta, HSE06's gap may be too wide as well as too narrow, and the levels' depths err with it.", "The remaining notes are on the crystal's structure and ground state.", "In a wide-gap oxide of Ti, V, Nb, Ta, Mo or W, the gap in r²SCAN is typically 0 to 15% below the measured edge of absorption, by our tests."], "caution": "Some of these results are doubtful; see the notes after them.", "structure": {"cell": {"a": 9.923, "b": 5.746, "c": 5.785, "beta": 125.39}, "sites": [["Sr", "4i", 0.2495, 0, 0.7412], ["In", "2a", 0, 0, 0], ["Ta", "2d", 0, 0.5, 0.5], ["O", "4i", 0.261, 0, 0.1848], ["O", "8j", 0.0415, 0.2585, 0.3029]], "relaxed_in": "r²SCAN", "starting_structure": "a calculated one from the Materials Project"}, "values": {"host_band_gap_eV": 5.72, "stable_charges": [2, 1, -1], "transition_levels": [{"charges": "+2/+1", "above_valence_band_eV": 0.68, "below_conduction_band_eV": 5.05}, {"charges": "+1/-1", "above_valence_band_eV": 0.94, "below_conduction_band_eV": 4.78}]}, "ground_state": {"method": "r²SCAN", "program": "our DFT code", "energy_above_hull_meV_per_atom": 0, "magnetic_order": "none"}, "notes_on_the_results": {"notes": ["VASP then ran HSE06 on four of the defect's structures and on the perfect cell, with the atoms held. Those are the states that were stable in r²SCAN or might become so, and the hybrid hasn't tested any other charge. The valence-band top is the perfect cell's highest level, moved by r²SCAN's step from its k-point to the true top, and the gap of 5.7 eV is HSE06's by our DFT code. These values leave out spin–orbit coupling, which narrows the ground state's gap by 0.02 eV.", "As the Fermi level rises through the gap, the defect's charge goes from +2 to +1, then −1. (+2/+1) lies 0.68 eV above the valence-band top and 5.05 eV below the conduction-band bottom. (+1/−1) lies 0.94 eV above the valence-band top and 4.78 eV below the conduction-band bottom. It takes more than one electron at once (negative U), and there the charge 0 lies 0.29 eV higher.", "Counting from the valence-band top, the study from r²SCAN's energies, in the same gap, has (+2/0) at 0.85 eV; (0/−1) at 0.97 eV. That study's energy at a charge of 0 isn't plain r²SCAN's, whose self-interaction tends to spread a carrier. The trapped hole's energy is taken from its orbital, as calculated in the same structure without that carrier.", "At a charge of −1, it has 6 O at 2.12 Å, where In had 6 O at 2.15 Å. At a charge of +1, it has 6 O at 2.00 to 2.16 Å, where In had 6 O at 2.15 Å, and one O atom has moved 1.2 Å off its site, and two O have formed a bond of 1.52 Å. At a charge of +2, with one unpaired electron and 72% of the atoms' spin on two O, it has 6 O at 1.96 to 2.20 Å, where In had 6 O at 2.15 Å, and lies 0.3 Å off the site, and one O atom has moved 1.4 Å off its site, and two O have formed a bond of 1.43 Å.", "At a charge of +2, HSE06 leaves a force of 2.6 eV/Å, net of any in the perfect cell, on an atom, so that state might gain up to some tenths of an eV by relaxing. With self-interaction taken out, the study in r²SCAN traps a hole 0.97 eV from the valence-band top, at a charge of 0. Methods can differ by half an eV or more on such a carrier, even on one structure.", "Another form of this crystal is 4 meV per atom lower, so this one may be unstable to a distortion that this supercell can't hold."]}, "run_times": {"this_property": ["Our DFT code, r²SCAN single point (10 atoms, 4×4×4 k-mesh): 10 s on 4 vCPUs (AMD EPYC).", "Our DFT code, HSE06 single point with band energies (10 atoms, 48 k-points, bands at 4 k-points): 37 s on 16 vCPUs (AMD EPYC).", "Our DFT code, r²SCAN single point with band energies (10 atoms, 5×5×5 k-mesh, bands at 4 k-points): 11 s on 4 vCPUs (AMD EPYC).", "Our DFT code, r²SCAN DFPT Γ-point phonons, permittivity and Born charges with their ground state (10 atoms, 4×4×4 k-mesh, further k-points of its own for the field's response): 16 s on 16 vCPUs (AMD EPYC).", "pydefect, finite-size charge corrections, 31 runs: 2 to 5 s each on 4 vCPUs, summing to 82 s.", "Its runs, timed or not, include those on the perfect crystal, and the semilocal search for the defect's structures."]}}